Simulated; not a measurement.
{"formula": "Hg3ZnS4", "space_group": "P-43m", "property": "point defect", "of": {"defect": "interstitial S"}, "method": {"name": "HSE06 supercell at one k-point, with the atoms held where r²SCAN+rVV10 left them after a search in PBEsol, and corrected for its size", "program": "VASP 6.6.1, with our DFT code for the band gap and the permittivities, and pydefect 0.10.1 for the correction", "known_error": "This sort of defect wasn't checked systematically, but donors' levels deeper than 0.1 eV were 0.3 eV from measured ones on average, and anion vacancies' 0.5 eV."}, "notes": ["Charges from +4 to −2 were calculated, in a supercell of 48 atoms whose images lie 10.0 Å apart. There, at one mean-value k-point, away from Γ, VASP relaxed 23 defect structures with PBEsol, and then, with r²SCAN+rVV10, the best at each charge that the defect held. A relaxation stops, often at its first step in the second functional, once it is predicted to gain under 4 meV more in the first or 8 meV in the second, and that gain is counted. One that runs out of steps may have up to 50 meV left. The size correction (after Kumagai and Oba) uses a static permittivity of 18.5, from our DFT code's perturbation theory with r²SCAN. That functional gives this crystal a direct gap of only 0.44 eV, so the permittivity is a rough one, from a coarse k-mesh that avoids the points of high symmetry.", "Only its likeliest places were calculated, so a lower one may have been missed. Only the nearest neighbours are listed, so longer bonds may be left out."], "caution": "The crystal's structure or ground state is in some doubt; see the notes after the results.", "values": {"host_band_gap_eV": 1.04, "stable_charges": [4, 2, 0], "further_charges_may_be_stable": true, "transition_levels": [{"charges": "+4/+2", "above_valence_band_eV": 0.18, "below_conduction_band_eV": 0.86}, {"charges": "+2/0", "above_valence_band_eV": 0.66, "below_conduction_band_eV": 0.39}]}, "structure": {"cell": {"a": 5.757}, "sites": [["Hg", "3c", 0, 0.5, 0.5], ["Zn", "1a", 0, 0, 0], ["S", "4e", 0.2343, 0.2343, 0.2343]], "relaxed_in": "r²SCAN+rVV10", "starting_structure": "a calculated one from the Alexandria database"}, "ground_state": {"method": "r²SCAN+rVV10", "program": "our DFT code", "energy_above_hull_meV_per_atom": 42, "magnetic_order": "none"}, "notes_on_the_results": {"notes": ["VASP then ran HSE06 on five of the defect's structures and on the perfect cell, with the atoms held. Those are the states that were stable in r²SCAN or might become so, and the hybrid hasn't tested any other charge. The valence-band top is the perfect cell's highest level, moved by r²SCAN's step from its k-point to the true top, and the gap of 1.0 eV is HSE06's by our DFT code. These values leave out spin–orbit coupling, which narrows the ground state's gap by 0.04 eV.", "As the Fermi level rises through the gap, the defect's charge goes from +4 to +2, then 0. (+4/+2) lies 0.18 eV above the valence-band top and 0.86 eV below the conduction-band bottom. It takes more than one electron at once (negative U), and there the charge +3 lies 0.18 eV higher. (+2/0) lies 0.66 eV above the valence-band top and 0.39 eV below the conduction-band bottom. It takes more than one electron at once, but there the charge +1 lies 0.02 eV higher, so near that a negative U isn't shown. No negative state was found to be stable in the gap.", "Counting from the valence-band top, the study from r²SCAN+rVV10's energies, in the same gap, has (+4/+2) at 0.09 eV; (+2/+1) at 0.53 eV; (+1/0) at 0.63 eV.", "At a charge of 0, it has 1 S at 2.07 Å and 1 Hg at 2.52 Å, and one S atom has moved 1.1 Å away from it. At a charge of +2, it has 2 S at 2.04 to 2.11 Å, and one Hg atom has moved 1.3 Å away from it. At a charge of +4, it has 3 S at 2.02 to 2.10 Å, and 2 Hg atoms have moved 1.1 Å away from it.", "That near the valence-band top, and at so high a charge, (+4/+2) may not lie in the gap at all, given the error of the correction for the cell's size. The search stops at a charge of +4, though the defect has more electrons to lose. So a level may be missing where the Fermi level is low. Not every starting structure settled in the search for a distortion that traps an electron at a charge of +2, so a lower state at a charge of +1 may have been missed.", "The remaining notes are on the crystal's structure and ground state.", "In r²SCAN+rVV10, a gap as narrow as this crystal's is often half the real one, or less."]}, "run_times": {"this_property": ["Our DFT code, r²SCAN single point, 2 runs (8 atoms): 4 s (54 k-points) and 6 s (256 k-points) on 4 vCPUs (AMD EPYC).", "Our DFT code, r²SCAN single point with band energies, 3 runs (8 atoms): from 5 s (128 k-points, bands at 2 k-points) to 12 s (128 k-points, bands at 48 k-points) on 4 vCPUs (AMD EPYC), summing to 25 s.", "Our DFT code, HSE06 single point with band energies (8 atoms, 5×5×5 k-mesh, bands at 2 k-points): 45 s on 16 vCPUs (AMD EPYC).", "Our DFT code, r²SCAN DFPT permittivity and Born charges with their ground state (8 atoms, 54 k-points): 1.7 min on 4 vCPUs (AMD EPYC).", "Our DFT code, r²SCAN DFPT Γ-point phonons with their ground state (8 atoms, 54 k-points): 9.4 min on 4 vCPUs (AMD EPYC).", "pydefect, finite-size charge corrections, 34 runs: 1 to 4 s each on 4 vCPUs (AMD EPYC), summing to 80 s.", "Its runs, timed or not, include those on the perfect crystal, and the semilocal search for the defect's structures."]}}